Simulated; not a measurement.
{"formula": "C14H9MnO7", "space_group": "P-1", "property": "effective masses", "method": {"name": "r²SCAN+rVV10 without spin–orbit coupling or phonons, as the bare bands' conductivity masses, averaged over each edge's carriers at 300 K", "program": "The DFT code and BoltzTraP2 26.3.1"}, "notes": ["A carrier's mass is the harmonic mean over directions.", "The distance to the next band is the least at one k-point, among the states within 0.1 eV of the edge.", "A density-of-states mass gives the effective density of states at 300 K, and can lie under the conductivity mass where a band isn't parabolic.", "Values are capped at 50 mₑ. A heavier mass is only rough, and the interpolation's noise can make it far too light.", "Coordinates of k are in the reciprocal axes of the conventional cell.", "The remaining notes are on the crystal's structure and ground state.", "In a crystal of molecules, the gap in r²SCAN+rVV10 was typically 35 to 45% narrower than by G₀W₀ in our tests."], "values": {"electron_mass_mₑ": 24, "electron_masses_by_direction_mₑ": {"at 2° from b": 9.5, "at 22° from a": "over 50", "at 5° from the normal to the ab plane": "over 50"}, "electron_density_of_states_mass_mₑ": 11, "effective_density_of_conduction_states_at_300_K_per_cm3": 9e+20, "conduction_bottom_at": "Γ", "distance_to_the_next_conduction_band_eV": 0.13, "hole_mass_mₑ": "over 50", "hole_masses_by_direction_mₑ": {"at 2° from c": 26, "at 5° from [1−10]": "over 50", "at 15° from [11−1]": "over 50"}, "hole_density_of_states_mass_mₑ": 16, "effective_density_of_valence_states_at_300_K_per_cm3": 1.6e+21, "valence_top_at": "zone-boundary point k = (0.5, 0, 0)", "distance_to_the_next_valence_band_eV": 0.01}, "structure": {"cell": {"a": 8.983, "b": 9.538, "c": 9.725, "alpha": 68.73, "beta": 65.16, "gamma": 69.6}, "sites": [["Mn", "2i", 0.1546, 0.3089, 0.2476], ["H", "2i", 0.1216, 0.8921, 0.107], ["H", "2i", 0.1684, 0.692, 0.2099], ["H", "2i", 0.1875, 0.1217, 0.7284], ["H", "2i", 0.3155, 0.771, 0.0288], ["H", "2i", 0.2984, 0.878, 0.6414], ["H", "2i", 0.3572, 0.1932, 0.8263], ["H", "2i", 0.4109, 0.5038, 0.4248], ["H", "2i", 0.389, 0.6189, 0.6518], ["H", "2i", 0.4753, 0.3119, 0.5345], ["C", "2i", 0.0292, 0.5304, 0.7334], ["C", "2i", 0.0708, 0.2292, 0.1634], ["C", "2i", 0.0817, 0.1778, 0.4414], ["C", "2i", 0.2192, 0.7934, 0.1385], ["C", "2i", 0.2829, 0.3973, 0.052], ["C", "2i", 0.2956, 0.8317, 0.2264], ["C", "2i", 0.3084, 0.0468, 0.7336], ["C", "2i", 0.3749, 0.1458, 0.2469], ["C", "2i", 0.3696, 0.9106, 0.6866], ["C", "2i", 0.3987, 0.3265, 0.3516], ["C", "2i", 0.4037, 0.0876, 0.7882], ["C", "2i", 0.4405, 0.0071, 0.2047], ["C", "2i", 0.4746, 0.1839, 0.3026], ["C", "2i", 0.4782, 0.3861, 0.4179], ["O", "2i", 0.0125, 0.1847, 0.1065], ["O", "2i", 0.0527, 0.0877, 0.5589], ["O", "2i", 0.1452, 0.4282, 0.7249], ["O", "2i", 0.2568, 0.4, 0.3397], ["O", "2i", 0.3075, 0.7598, 0.3534], ["O", "2i", 0.3727, 0.4431, 0.9301], ["O", "2i", 0.3522, 0.9637, 0.1438]], "relaxed_in": "r²SCAN+rVV10", "starting_structure": "a measured one from the Crystallography Open Database"}, "ground_state": {"method": "r²SCAN+rVV10", "program": "dft", "energy_above_hull_meV_per_atom": 307, "magnetic_order": "none"}, "notes_on_the_results": {"notes": ["Electrons, whose edge lies at Γ: 9.54 mₑ at 2° from b, 58 at 22° from a and 320 at 5° from the normal to the ab plane, with a harmonic mean of 24.0. Their density-of-states mass, with all bands and valleys, is 10.9 mₑ. At the edge's own wavevector, the next band lies 0.24 eV higher. Among the states within 0.1 eV of the edge, that vertical distance falls to about 0.13 eV.", "Holes, whose edge lies at the zone-boundary point k = (0.5, 0, 0): 25.7 mₑ at 2° from c, 100 at 5° from [1−10] and 490 at 15° from [11−1], with a harmonic mean of 59. Their density-of-states mass, with all bands and valleys, is 16.0 mₑ. At the edge's own wavevector, the next band lies 0.07 eV lower. Among the states within 0.1 eV of the edge, that vertical distance falls to about 0.01 eV.", "The remaining notes are on the crystal's structure and ground state.", "Its volume ends 7% smaller than in the measured structure from which it began. The calculation leaves out thermal and zero-point expansion."], "on_the_method": {"known_error": "We have no test on crystals of molecules or on bands as narrow as its electrons' and holes', whose masses depend strongly on the functional, and whose real carriers often hop as small polarons."}}, "run_times": {"this_property": ["r²SCAN+rVV10 single point with band energies, 4 runs (62 atoms, 3×3×3 k-mesh): from 41 s (bands at 42 k-points) to 2.5 min (bands at 320 k-points) on 16 vCPUs (Intel Xeon), summing to 6.5 min.", "BoltzTraP2, band interpolation and Boltzmann transport (62 atoms, 9 bands, 177 irreducible k-points): 3 s on 4 vCPUs (AMD EPYC).", "Together these used 1.7 vCPU-hours."]}}